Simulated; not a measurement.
{"formula": "CaSnO3", "space_group": "R-3c", "property": "dielectric response", "method": {"name": "r²SCAN perturbation theory, at 0 K", "program": "dft", "known_error": "In our tests against measurements, in r²SCAN, electronic permittivities of main-group and closed-shell compounds were typically 4% too high (65 crystals)."}, "notes": ["The indices and the reflectance, at normal incidence, hold well below the gap and above the vibrations, and the polarisability is by Clausius and Mossotti's relation. A single permittivity is a mean over directions, and the single index and the reflectance follow from the mean electronic permittivity. The principal indices are listed lowest first, and the birefringence is their spread.", "Tensors have x along a and y in the plane of a and b, and a Born tensor is that of the atom at its site's listed position, with a row for each direction of the field.", "The listed frequencies are harmonic, at Γ and transverse, with each degenerate set given once, and a negative one is imaginary. Stability away from Γ wasn't calculated.", "The values leave out spin–orbit coupling.", "The remaining notes are on the crystal's structure and ground state.", "The gap in r²SCAN is typically 20 to 30% too narrow, by our tests."], "structure": {"cell": {"a": 5.639, "c": 13.65}, "sites": [["Ca", "6a", 0, 0, 0.25], ["Sn", "6b", 0, 0, 0], ["O", "18e", 0.4081, 0, 0.25]], "relaxed_in": "r²SCAN", "starting_structure": "a calculated one from the Open Quantum Materials Database"}, "values": {"static_permittivity": null, "electronic_permittivity": 3.89, "ionic_permittivity": null, "refractive_index": 1.97, "principal_refractive_indices": [1.949, 1.986, 1.986], "birefringence": 0.037, "reflectance_below_the_gap": 0.107, "electronic_polarisability_Å3_per_formula_unit": 7.34, "static_permittivity_tensor": null, "electronic_permittivity_tensor": [[3.94, 0, 0], [0, 3.94, 0], [0, 0, 3.8]], "born_charges_e": [{"site": "Ca", "mean": 2.46, "tensor": [[2.55, 0, 0], [0, 2.55, 0], [0, 0, 2.3]]}, {"site": "Sn", "mean": 4.21, "tensor": [[4.26, -0.37, 0], [0.37, 4.26, 0], [0, 0, 4.11]]}, {"site": "O", "mean": -2.22, "tensor": [[-1.99, 0, 0], [0, -2.55, -0.56], [0, -0.64, -2.14]]}], "infrared_active_frequencies_cm-1": [-108, 109, 233, 242, 278, 379, 624, 667], "permittivity_that_each_adds": null, "other_optical_frequencies_cm-1": [13, 41, 268, 268, 340, 357, 417, 450, 527, 757], "highest_polar_longitudinal_frequency_cm-1": 754}, "ground_state": {"method": "r²SCAN", "program": "dft", "energy_above_hull_meV_per_atom": 35, "magnetic_order": "none"}, "notes_on_the_results": {"notes": ["The static permittivity is too unsure to count as a result. A vibration at Γ is imaginary, at 108i cm⁻¹, so in r²SCAN the crystal would distort, unless zero-point motion or heat holds it. The ions' response holds only at a minimum. Moving the atoms along the vibration at 108i cm⁻¹ would lower the space group to R3c. From the electrons and the real vibrations alone, the static permittivity would be 19.4 in the plane of a and b and 7.51 along c, with a mean of 15.4. That leaves out a polar vibration that came out imaginary or at zero, so a real crystal's value may be far higher for a field along that vibration's dipole.", "The lowest optical vibration's kinetic energy is 60% Ca and 39% O, and the highest one's 100% O.", "The structure's symmetry forbids piezoelectricity.", "The remaining notes are on the crystal's structure and ground state.", "The crystal lies 35 meV per atom above another structure of this formula, a measured one (COD 9015404) in space group Pnma."]}, "run_times": {"this_property": ["r²SCAN DFPT Γ-point phonons, permittivity and Born charges with their ground state (10 atoms, 4×4×4 k-mesh, further k-points of its own for the field's response): 24 s on 16 vCPUs (Intel Xeon)."]}}